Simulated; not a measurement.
{"formula": "Ag6Sn5", "space_group": "C2/c", "property": "relaxed structure and formation energy", "method": {"name": "r²SCAN", "program": "dft", "known_error": "On alloys and other crystals with few anions or none in our tests, it missed measured formation enthalpies by 0.05 eV per atom and volumes by 1.5% on average. Its competing phases and elements may have used any of our builds. Put on one zero, their energies agreed within 0.13 meV per atom in nine of ten, but about one magnetic run in fifty ended in another state."}, "notes": ["A learned potential took the relaxation's first steps, and DFT finished it. No distortion of lower symmetry was looked for, except any that an order of spins or orbitals brings, so the crystal may be unstable against one.", "The values with spin–orbit coupling rest on a further run, with no atom moved. All the others leave it out.", "The hull is built from a list of measured and predicted phases of these elements, in the same method. Most of those were relaxed by a learned potential and then loosely by DFT, which in a few left the potential's cell as it was.", "In our tests the cohesive energies of 22 transition metals missed by 0.4 eV per atom on average, and a compound carries its elements' errors in proportion.", "The states at the Fermi level are averaged over about 0.1 eV.", "A label such as Ag1 counts that element's sites, in the structure's order.", "The formation energy is relative to fcc Ag and grey Sn.", "Our list of phases has no other structure of this formula, so none was compared.", "r²SCAN puts grey tin, the reference for Sn, about 0.1 eV per atom too far below white tin, the metal (against the real difference in Mehl et al., arXiv:2010.07168). So a metal's formation energy can be about 0.1 eV too high for each Sn atom, as our fit to measured intermetallics also finds, with a wide scatter. That changes its energy above the hull only where elemental Sn is a competing phase."], "structure": {"cell": {"a": 12.071, "b": 7.886, "c": 10.517, "beta": 100.14}, "sites": [["Ag", "4a", 0, 0, 0], ["Ag", "4e", 0, 0.1582, 0.25], ["Ag", "8f", 0.1008, 0.4748, 0.2016], ["Ag", "8f", 0.1949, 0.0122, 0.8906], ["Sn", "4e", 0, 0.7952, 0.25], ["Sn", "8f", 0.1159, 0.33, 0.4733], ["Sn", "8f", 0.2163, 0.157, 0.1434]], "relaxed_in": "r²SCAN", "before_relaxation": {"source": "a guess, made by putting other elements into another crystal's structure, and relaxing or resizing it with learned potentials", "space_group": "C2/c", "cell": {"a": 12.094, "b": 7.824, "c": 10.547, "beta": 100.31}, "sites": [["Ag", "4a", 0, 0, 0], ["Ag", "4e", 0, 0.156, 0.25], ["Ag", "8f", 0.1023, 0.4714, 0.203], ["Ag", "8f", 0.1948, 0.0103, 0.8894], ["Sn", "4e", 0, 0.791, 0.25], ["Sn", "8f", 0.1131, 0.3327, 0.4752], ["Sn", "8f", 0.217, 0.1541, 0.1405]]}}, "values": {"formation_energy_eV_per_atom": 0.094, "energy_above_hull_meV_per_atom": 94, "cohesive_energy_eV_per_atom": 2.95, "band_gap_eV": 0.0, "states_at_fermi_level_per_eV_per_atom": 0.36, "unenhanced_sommerfeld_coefficient_mJ_per_K2_per_mol_of_atoms": 0.84, "density_g_per_cm3": 8.36, "volume_Å3_per_atom": 22.4, "magnetic_order": "none", "formation_energy_with_spin_orbit_eV_per_atom": 0.097, "band_gap_with_spin_orbit_eV": 0.0, "states_at_fermi_level_with_spin_orbit_per_eV_per_atom": 0.36, "dimensions_of_bonding": 3, "is_polar": false, "nearest_neighbours_Å": {"Ag–Ag": 2.8, "Ag–Sn": 2.86}, "neighbours": {"Ag1": "4 Ag (2 at 2.80 and 2 at 2.91 Å) and 6 Sn (2 at 2.99, 2 at 3.04 and 2 at 3.09 Å)", "Ag2": "5 Sn (3 at 2.86 and 2 at 3.02 Å) and 6 Ag (2 at 2.86, 2 at 2.88 and 2 at 2.91 Å)", "Ag3 and Ag4": "3 Ag at 2.80 to 2.88 Å and 6 Sn at 2.86 to 3.14 Å", "Sn1": "7 Ag at 2.86 to 3.09 Å and 4 Sn at 3.58 Å", "Sn2": "7 Ag at 2.86 to 3.14 Å and 3 Sn (1 at 3.43, 1 at 3.58 and 1 at 3.62 Å)", "Sn3": "7 Ag at 2.86 to 3.04 Å and 3 Sn (1 at 3.57, 1 at 3.58 and 1 at 3.62 Å)"}, "lowest_mixture_of_other_formulas": [{"formula": "Ag", "share_of_atoms": 0.545}, {"formula": "Sn", "share_of_atoms": 0.455}], "energy_above_that_mixture_meV_per_atom": 94}, "notes_on_the_results": {"notes": ["The relaxed crystal is itself among the listed phases, one built by analogy with a form of Cu₆Sn₅.", "No lower state came from starting with parallel spins."]}, "run_times": {"relaxation_and_ground_state": ["The learned potential PET-MAD, first guess at the structure, which DFT may not use (22 atoms): 16 s on 4 vCPUs (AMD EPYC).", "r²SCAN single point, 5 runs (22 atoms): from 12 s (75 k-points, light settings) to 39 s (192 k-points) on 16 vCPUs (Intel Xeon), summing to 2.2 min.", "r²SCAN relaxation (22 atoms, 84 k-points, 4 steps): 50 s on 16 vCPUs (Intel Xeon).", "r²SCAN single point with band energies (22 atoms, 100 k-points, bands at 149 k-points): 75 s on 16 vCPUs (Intel Xeon).", "r²SCAN single point with density of states (22 atoms, 48 k-points, 384-point k-mesh for the density of states): 40 s on 16 vCPUs (Intel Xeon).", "r²SCAN+SOC single point with density of states (22 atoms, 48 k-points, 384-point k-mesh for the density of states): 67 s on 16 vCPUs (AMD EPYC).", "Together these used 99 vCPU-minutes."]}}